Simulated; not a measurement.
{"formula": "CdZrF6", "space_group": "Fm-3m", "property": "electric field gradients and quadrupole couplings", "method": {"name": "r²SCAN", "program": "dft", "known_error": "In our tests on 74 crystals, 83 quadrupole couplings of various elements lay typically 10% from the measured ones, and within 25% four times in five, though small ones can be far off."}, "notes": ["The gradients are for atoms at rest. Vzz is the tensor's principal value of largest size.", "The remaining notes are on the crystal's structure and ground state.", "The gap of a halide in r²SCAN is typically 25 to 35% too narrow, by our tests."], "structure": {"cell": {"a": 8.463}, "sites": [["Cd", "4a", 0, 0, 0], ["Zr", "4b", 0.5, 0.5, 0.5], ["F", "24e", 0.2621, 0, 0]], "relaxed_in": "r²SCAN", "starting_structure": "a calculated one from the Open Quantum Materials Database"}, "values": {"sites": {"Cd": {"Vzz_1e21_V_per_m2": 0.0}, "Zr": {"Vzz_1e21_V_per_m2": 0.0}, "F": {"Vzz_1e21_V_per_m2": 6.87, "asymmetry": 0.0, "Vzz_axis": "along ⟨100⟩ (along its bonds to Cd and Zr)"}}}, "ground_state": {"method": "r²SCAN", "program": "dft", "energy_above_hull_meV_per_atom": 37, "magnetic_order": "none"}, "notes_on_the_results": {"notes": ["Among the atoms of F, Vzz lies along 3 different directions.", "By Löwdin's projections, F's p orbital along the axis of Vzz holds 1.83 electrons, and the two across it 1.91 each on average. These counts move charge from anions to cations, so they compare only between sites with like neighbours, and to about 0.03 electron. In our tests an imbalance of under 0.2 electron followed the gradient poorly."]}, "run_times": {"this_property": ["r²SCAN single point with electric field gradients (8 atoms, 7×7×7 k-mesh): 5 s on 4 vCPUs (AMD EPYC).", "r²SCAN single point (8 atoms, 7×7×7 k-mesh): 6 s on 4 vCPUs (AMD EPYC).", "Together these used 44 vCPU-seconds."]}}